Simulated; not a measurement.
{"formula": "TiPd6Al2", "space_group": "C2/m", "property": "plasma frequency and Fermi velocity", "method": {"name": "r²SCAN", "program": "The DFT code and BoltzTraP2 26.3.1", "known_error": "In our tests on 28 metals, its plasma frequencies missed the measured ones by 13% in the median and were mostly too high, most of all in the magnets Fe and FeSn, at 1.7 and 2.6 times the measured."}, "notes": ["BoltzTraP2 interpolated the bands from 1214 irreducible k-points. The sums over the Fermi surface are at 300 K, without spin–orbit coupling. The plasma frequency is Drude's, unscreened. All electrons are taken to have one mean free path λ, which isn't calculated. Correlations that make electrons heavier are left out."], "structure": {"cell": {"a": 8.408, "b": 4.06, "c": 7.999, "beta": 103.2}, "sites": [["Ti", "2a", 0, 0, 0], ["Pd", "4i", 0.0086, 0, 0.3149], ["Pd", "4i", 0.3379, 0, 0.441], ["Pd", "4i", 0.3441, 0, 0.0924], ["Al", "4i", 0.309, 0, 0.7523]], "relaxed_in": "r²SCAN", "starting_structure": "a calculated one from the Alexandria database"}, "values": {"plasma_frequency_eV": 3.91, "rms_fermi_velocity_1e5_m_per_s": 4.43, "resistivity_times_mean_free_path_1e-16_ohm_m2": 15.4, "lowest_plasma_frequency_eV": 3.42, "highest_plasma_frequency_eV": 4.15, "resistivity_times_mean_free_path_along_best_axis_1e-16_ohm_m2": 14.1, "resistivity_times_mean_free_path_along_worst_axis_1e-16_ohm_m2": 18.5}, "ground_state": {"method": "r²SCAN", "program": "dft", "energy_above_hull_meV_per_atom": 76, "magnetic_order": "none"}, "notes_on_the_results": {"notes": ["The plasma frequency is 4.15 eV along b, 4.11 at 3° from the normal to the bc plane and 3.42 at 3° from c, with a root mean square of 3.91. On their own k-mesh, these sums have 0.44 states per eV and atom at the Fermi level.", "The resistivity times λ is 14.1 × 10⁻¹⁶ Ω m² along b, 14.3 at 13° from the normal to the bc plane and 18.5 at 13° from c, with a harmonic mean of 15.4."]}, "run_times": {"this_property": ["r²SCAN single point with band energies, 5 runs (9 atoms, 384 k-points): from 9 s (bands at 164 k-points) to 20 s (bands at 1,214 k-points) on 16 vCPUs (AMD EPYC), summing to 79 s.", "BoltzTraP2, band interpolation and Boltzmann transport, 3 runs (9 atoms, 4 bands): from 3 s (164 irreducible k-points) to 8 s (1,214 irreducible k-points) on 4 vCPUs (AMD EPYC), summing to 14 s.", "Together these used 22 vCPU-minutes."]}}